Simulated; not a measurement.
{"formula": "GdRh2Si2", "space_group": "I4/mmm", "property": "relaxed structure and ground state", "method": {"name": "HSEsol", "program": "dft", "in_general": "The crystal is relaxed with density functional theory in a plane-wave PAW code, using HSEsol, a hybrid of PBEsol with a quarter of exact exchange at short range, with spin. DFT starts from a learned potential's guess (PET-MAD or PET-OMat) where that lies near the starting structure, and from the starting structure too where the guess goes far. A few collinear magnetic orders are tried wherever a moment survives, and the relaxation keeps the starting symmetry unless such an order lowers it. All this is at 0 K, for perfectly ordered crystals, without zero-point energy, spin–orbit coupling, a Hubbard U or long-range dispersion forces. Here r²SCAN relaxes each crystal first and searches its magnetic orders. HSEsol then relaxes it again on a coarser k-mesh, and its energy is corrected to the usual mesh by the change that r²SCAN shows between the two. In HSE06, where we tested it, that leaves an error of about 2 meV per atom in an insulator, and up to 20 in a metal. Where both functionals give a crystal no moments and a gap of over 0.15 eV, and r²SCAN shows that the coarser mesh displaces its structure, that is corrected in the same way.", "caveats": ["HSEsol keeps HSE06's screening length, which HSE06's authors chose partly by its agreement with 13 solids' measured band gaps."]}, "notes": ["HSEsol began from r²SCAN's result, and ran on a coarser k-mesh. Its energy is corrected to the usual mesh by the change that r²SCAN shows between the two, which in a metal leaves it uncertain by 5 to 20 meV per atom."], "structure": {"cell": {"a": 4.008, "c": 9.937}, "sites": [["Gd", "2a", 0, 0, 0], ["Rh", "4d", 0, 0.5, 0.25], ["Si", "4e", 0, 0, 0.3756]], "relaxed_in": "HSEsol", "starting_structure": "a calculated one from the Materials Project", "before_relaxation": {"space_group": "I4/mmm", "cell": {"a": 4.054, "c": 10.013}, "sites": [["Gd", "2a", 0, 0, 0], ["Rh", "4d", 0, 0.5, 0.25], ["Si", "4e", 0, 0, 0.3769]]}}, "values": {"volume_Å3_per_atom": 15.97, "density_g_per_cm3": 8.72, "formation_energy_eV_per_atom": -1.337, "band_gap_eV": 0.0, "magnetic_order": "antiferromagnetic", "net_spin_moment_μB_per_formula_unit": 0.0, "largest_atomic_spin_moment_μB": 7.13}, "notes_on_the_results": {"notes": ["Relaxed GdRh₂Si₂: space group I4/mmm, 5 atoms in the primitive cell, 15.97 Å³ per atom, 8.72 g/cm³", "Neighbours: Gd has 8 Si at 3.09 Å and 8 Rh at 3.19 Å. Rh has 4 Si at 2.36 Å, 4 Rh at 2.83 Å and 4 Gd at 3.19 Å. Si has 4 Rh at 2.36 Å, 1 Si at 2.47 Å and 4 Gd at 3.09 Å.", "Formation energy: −1.337 eV per atom, from ferromagnetic hcp Gd (space group P6_3/mmc), fcc Rh (space group Fm-3m) and Si (space group Fd-3m).", "Magnetism: undecided, since HSEsol can't rank its best parallel and opposed orders. The results here are for the one that is antiferromagnetic, with no net moment. Spins are parallel out to 5.67 Å, and opposed in all of the Gd–Gd pairs at 5.72 Å and in none at 8.02 Å. The spins form alternating (001) layers, 5.0 Å apart. The moments within atomic spheres, whose radii are about 0.4 of each atom's shortest bond and so grow with it, are Gd ±7.13 μB. r²SCAN searched the magnetic orders from four collinear starts, and its best with opposed spins was then relaxed in HSEsol, as were parallel spins. In HSEsol it lies 24 meV per Gd below them, give or take 100 on these k-meshes, which is too little to rank them. The order that can't be ranked against this one has a net moment. In r²SCAN itself, the best order with opposed spins lies 34 meV per Gd below parallel spins.", "r²SCAN had relaxed the crystal to 16.43 Å³ per atom.", "Band gap (HSEsol): none, so it is a metal."]}, "run_times": {"this_calculation": ["r²SCAN single point, 10 runs (spin-polarised): from 5 s (5 atoms, 392 k-points, light settings) to 10 s (10 atoms, 200 k-points, light settings) on 4 vCPUs (AMD EPYC), summing to 73 s.", "r²SCAN single point, 3 runs (10 atoms, spin-polarised): from 11 s (288 k-points, light settings) to 13 s (576 k-points) on 16 vCPUs, summing to 35 s.", "r²SCAN relaxation (5 atoms, 512 k-points, spin-polarised, 6 steps): 11 s on 4 vCPUs (AMD EPYC).", "r²SCAN relaxation (10 atoms, 576 k-points, spin-polarised, 4 steps): 19 s on 16 vCPUs (AMD EPYC).", "HSEsol single point, 4 runs (spin-polarised): from 58 s (5 atoms, 6×6×6 k-mesh) to 4.8 min (10 atoms, 108 k-points) on 16 vCPUs, summing to 8.3 min.", "PBEsol+U single point, 4 runs (spin-polarised): from 3 s to 6 s (both of those: 5 atoms, 32 k-points) on 4 vCPUs (AMD EPYC), summing to 18 s.", "PBEsol+U search for the lowest filling of the orbitals, 2 runs (spin-polarised, light settings): 2 s (5 atoms, 32 k-points) and 3 s (10 atoms, 16 k-points) on 4 vCPUs (AMD EPYC).", "HSEsol relaxation, 2 runs (spin-polarised): 3.8 min (5 atoms, 6×6×6 k-mesh, 6 steps) and 8.4 min (10 atoms, 108 k-points, 7 steps) on 16 vCPUs.", "Together these used 5.8 vCPU-hours."]}}